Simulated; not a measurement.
{"formula": "Cu2ZnGeSe4", "space_group": "I-4", "property": "relaxed structure and ground state", "method": {"name": "BLYP", "program": "dft", "in_general": "The crystal is relaxed with density functional theory in a plane-wave PAW code, using BLYP, a GGA functional, with spin. DFT starts from a learned potential's guess (PET-MAD or PET-OMat) where that lies near the starting structure, and from the starting structure too where the guess goes far. A few collinear magnetic orders are tried wherever a moment survives, and the relaxation keeps the starting symmetry unless such an order lowers it. All this is at 0 K, for perfectly ordered crystals, without zero-point energy, spin–orbit coupling, a Hubbard U or long-range dispersion forces."}, "values": {"volume_Å3_per_atom": 24.15, "density_g_per_cm3": 4.99, "formation_energy_eV_per_atom": -0.4, "band_gap_eV": 0.0, "magnetic_order": "none"}, "structure": {"cell": {"a": 5.793, "c": 11.514}, "sites": [["Cu", "2a", 0, 0, 0], ["Cu", "2c", 0, 0.5, 0.25], ["Zn", "2b", 0, 0, 0.5], ["Ge", "2d", 0, 0.5, 0.75], ["Se", "8g", 0.2447, 0.2461, 0.1251]], "relaxed_in": "BLYP", "starting_structure": "a calculated one from the Open Quantum Materials Database", "before_relaxation": {"space_group": "I-4", "cell": {"a": 5.679, "c": 11.235}, "sites": [["Cu", "2a", 0, 0, 0], ["Cu", "2c", 0, 0.5, 0.25], ["Zn", "2b", 0, 0, 0.5], ["Ge", "2d", 0, 0.5, 0.75], ["Se", "8g", 0.2434, 0.2463, 0.1252]]}}, "notes_on_the_results": {"notes": ["Relaxed Cu₂ZnGeSe₄: space group I-4, 8 atoms in the primitive cell, 24.15 Å³ per atom, 4.99 g/cm³", "Neighbours: Cu1 has 4 Se at 2.47 Å [CuSe₄ tetrahedron]. Cu2 has 4 Se at 2.50 Å [CuSe₄ tetrahedron]. Zn has 4 Se at 2.53 Å [ZnSe₄ tetrahedron]. Ge has 4 Se at 2.51 Å [GeSe₄ tetrahedron]. Se has 2 Cu at 2.47 and 2.50 Å, 1 Ge at 2.51 Å and 1 Zn at 2.53 Å.", "Formation energy: −0.400 eV per atom, from fcc Cu (space group Fm-3m), hcp Zn (space group P6_3/mmc), Ge (space group Fd-3m) and trigonal Se (space group P3_121).", "Magnetism: no moments. No lower state came from starting with parallel spins.", "Band gap (BLYP): none, or under 0.05 eV, as the valence and conduction bands touch or nearly do. They are at most 0.01 eV apart, and the search goes no further. The density of states at the Fermi level, averaged over about 0.1 eV, is 0.02 per eV per atom."]}, "run_times": {"this_calculation": ["The learned potential PET-MAD, first guess at the structure, which DFT may not use (8 atoms): 13 s on 4 vCPUs (AMD EPYC).", "BLYP single point, 5 runs (8 atoms): from 9 s (200 k-points, light settings) to 21 s (200 k-points, spin-polarised, light settings) on 4 vCPUs (AMD EPYC), summing to 71 s.", "BLYP relaxation (8 atoms, 245 k-points, 6 steps): 20 s on 4 vCPUs (AMD EPYC).", "BLYP single point with band energies, 3 runs (8 atoms, 245 k-points): from 11 s (bands at 18 k-points) to 32 s (bands at 150 k-points) on 4 vCPUs (AMD EPYC), summing to 56 s.", "BLYP single point with band energies (8 atoms, 245 k-points, bands at 543 k-points): 19 s on 16 vCPUs (AMD EPYC).", "Together these used 16 vCPU-minutes."]}}